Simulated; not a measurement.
{"formula": "Na3Ac2BiS6", "space_group": "C2/m", "property": "effective masses", "method": {"name": "r²SCAN+rVV10 without spin–orbit coupling or phonons, as the bare bands' conductivity masses, averaged over each edge's carriers at 300 K", "program": "The DFT code and BoltzTraP2 26.3.1", "known_error": "Without spin–orbit coupling, masses in compounds of Tl, Pb, Bi, Po or At can be far off, and in our tests on two lead chalcogenides were about four times the measured ones or more."}, "notes": ["A carrier's mass is the harmonic mean over directions.", "The distance to the next band is the least at one k-point, among the states within 0.1 eV of the edge.", "Spin–orbit coupling on its heavy atoms can change the masses markedly.", "Coordinates of k are in the reciprocal axes of the conventional cell.", "The remaining notes are on the crystal's structure and ground state.", "Without spin–orbit coupling, the gap in r²SCAN+rVV10 of a compound of Pb, Bi or Po can be far wider than the real one, as it is in PbTe and Bi₂Te₃.", "With spin–orbit coupling a gap in r²SCAN+rVV10 is usually too narrow, so it needn't be nearer the real one than the gap without."], "values": {"electron_mass_mₑ": 0.82, "electron_masses_by_direction_mₑ": {"at 5° from [101]": 0.7, "across that direction": 0.9}, "electron_density_of_states_mass_mₑ": 2.1, "effective_density_of_conduction_states_at_300_K_per_cm3": 7.6e+19, "conduction_bottom_at": "near k = (0.48, 0.54, −0.48)", "distance_to_the_next_conduction_band_eV": 0.0, "hole_mass_mₑ": 1.6, "hole_masses_by_direction_mₑ": {"at 13° from [101]": 1.2, "along b": 1.9, "at 16° from [10−1]": 2.1}, "hole_density_of_states_mass_mₑ": 2.5, "effective_density_of_valence_states_at_300_K_per_cm3": 9.7e+19, "valence_top_at": "near k = (0.25, 0, 0.3)", "distance_to_the_next_valence_band_eV": 0.3}, "structure": {"cell": {"a": 7.339, "b": 12.72, "c": 7.061, "beta": 110.12}, "sites": [["Na", "2a", 0, 0, 0], ["Na", "4g", 0, 0.3401, 0], ["Bi", "2d", 0, 0.5, 0.5], ["Ac", "4h", 0, 0.1673, 0.5], ["S", "4i", 0.2588, 0, 0.741], ["S", "8j", 0.2418, 0.3398, 0.7457]], "relaxed_in": "r²SCAN+rVV10", "starting_structure": "a calculated one from the Alexandria database"}, "ground_state": {"method": "r²SCAN+rVV10", "program": "dft", "energy_above_hull_meV_per_atom": 5, "magnetic_order": "none"}, "run_times": {"this_property": ["r²SCAN+rVV10 single point with band energies, 6 runs (12 atoms, 36 k-points): from 10 s (bands at 63 k-points) to 49 s (bands at 320 k-points) on 16 vCPUs, summing to 2.8 min.", "r²SCAN+rVV10 single point with band energies (12 atoms, 36 k-points, bands at 1 k-point): 34 s on 4 vCPUs (Intel Xeon).", "BoltzTraP2, band interpolation and Boltzmann transport (12 atoms, 9 bands, 700 irreducible k-points): 44 s on 4 vCPUs (AMD EPYC).", "Together these used 50 vCPU-minutes."]}}